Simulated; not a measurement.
{"formula": "Sc3RuPt2", "space_group": "P4/mmm", "property": "electric field gradients and quadrupole couplings", "method": {"name": "r²SCAN", "program": "dft", "known_error": "These runs use's own PAW data, which differ from the ground state's."}, "notes": ["The gradients are for atoms at rest. Vzz is the tensor's principal value of largest size. A coupling is the size of eQVzz/h, for the isotope's tabulated quadrupole moment Q (Stone, IAEA, INDC(NDS)-0833, 2021). A site's number counts its element's sites in the structure's order.", "Spin–orbit coupling is left out, which can move the gradients at and beside Pt. In our tests it moved some heavy elements' by next to nothing, and Bi's in Bi₂Se₃ by over half.", "We haven't compared a gradient at Pt with measurement, so the known error doesn't cover it."], "caution": "Some of these results are doubtful; see the notes after them.", "values": {"sites": {"Sc1": {"Vzz_1e21_V_per_m2": 1.77, "asymmetry": 0.0, "isotope": "45Sc", "quadrupole_coupling_size_MHz": 9.44, "highest_NQR_line_MHz": 2.02}, "Sc2": {"Vzz_1e21_V_per_m2": 1.09, "asymmetry": 0.0, "isotope": "45Sc", "quadrupole_coupling_size_MHz": 5.82, "highest_NQR_line_MHz": 1.25}, "Ru": {"Vzz_1e21_V_per_m2": 2.98, "asymmetry": 0.0, "isotope": "101Ru", "quadrupole_coupling_size_MHz": 33.1, "highest_NQR_line_MHz": 9.94}, "Pt": {"Vzz_1e21_V_per_m2": -13.3, "asymmetry": 0.0, "Vzz_axis": "along c (towards a neighbouring Pt)"}}}, "structure": {"cell": {"a": 3.303, "c": 9.421}, "sites": [["Sc", "1a", 0, 0, 0], ["Sc", "2g", 0, 0, 0.3397], ["Ru", "1d", 0.5, 0.5, 0.5], ["Pt", "2h", 0.5, 0.5, 0.1653]], "relaxed_in": "r²SCAN", "starting_structure": "a calculated one from the Alexandria database"}, "ground_state": {"method": "r²SCAN", "program": "dft", "energy_above_hull_meV_per_atom": 7, "magnetic_order": "none"}, "notes_on_the_results": {"notes": ["By Löwdin's projections in the DFT code, Pt's d orbitals hold 9.03 electrons, and dxy + dx²−y² − (dxz + dyz)/2 − dz² is +0.06, with z along the axis of Vzz. These counts move charge from anions to cations, so they compare only between sites with like neighbours, and to about 0.03 electron. A positive imbalance makes Vzz more positive, but uneven p orbitals, which aren't counted, often outweigh it.", "The gradient at Pt is what is left of large parts that cancel.", "At Sc1, Sc2 and Ru, a coarser mesh of k-points may change the gradient by up to a quarter, or by 0.04 × 10²¹ V/m² where it is small."]}, "run_times": {"this_property": ["r²SCAN single point with electric field gradients (6 atoms, 3,888 k-points): 68 s on 4 vCPUs (Intel Xeon).", "r²SCAN single point with electric field gradients on a coarser k-mesh as a check (6 atoms, 1,800 k-points): 18 s on 4 vCPUs (Intel Xeon).", "r²SCAN single point (6 atoms, 864 k-points): 15 s on 4 vCPUs (AMD EPYC).", "Together these used 6.7 vCPU-minutes."]}}